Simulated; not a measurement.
{"formula": "MgZnSe2", "space_group": "I-42d", "property": "shifts of the vibrations at Γ with pressure", "method": {"name": "harmonic modes at Γ, from force constants by displacements in r²SCAN+rVV10, in cells with 2% less and more volume, with the shape and atoms relaxed", "program": "The DFT code, with our own scripts for the modes and their slopes", "known_error": "In our tests on 14 insulators without moments, half of 62 measured slopes, all under 10 cm⁻¹ per GPa, were met within 0.4, and nine in ten within 1.1."}, "notes": ["A Grüneisen parameter is −d ln ν/d ln V, and a slope is that times the frequency over the bulk modulus, both at zero pressure and 0 K.", "In our tests, two codes' Grüneisen parameters differed by up to 0.15 for lines above 170 cm⁻¹, and mostly by up to 0.4 for those from 90 to 150, and none under 90 was compared. For a line near 90 cm⁻¹ that pressure softens fast, they were −5.9 and −4.4.", "Polar modes are taken at their transverse frequencies.", "The remaining notes are on the crystal's structure and ground state.", "The gap in r²SCAN+rVV10 is typically 20 to 30% too narrow, by our tests."], "values": {"highest_mode_slope_cm-1_per_GPa": 7.0, "highest_mode_gruneisen_parameter": 1.38, "least_gruneisen_parameter_of_modes_from_50_cm-1": -1.6, "modes": [{"frequency_cm-1": 74, "symmetry": "E", "allowed_in": "Raman and infrared", "gruneisen_parameter": -1.6, "slope_cm-1_per_GPa": -2.0, "kinetic_energy_and_motion": "Se 51%, Zn 40%"}, {"frequency_cm-1": 91, "symmetry": "B2", "allowed_in": "Raman and infrared", "gruneisen_parameter": -0.7, "slope_cm-1_per_GPa": -1.0, "kinetic_energy_and_motion": "Se 51%, Zn 32%, Mg 17%"}, {"frequency_cm-1": 93, "symmetry": "B1", "allowed_in": "Raman", "gruneisen_parameter": -0.5, "slope_cm-1_per_GPa": -0.8, "kinetic_energy_and_motion": "Se 46%, Zn 42%"}, {"frequency_cm-1": 99, "symmetry": "E", "allowed_in": "Raman and infrared", "gruneisen_parameter": -0.7, "slope_cm-1_per_GPa": -1.2, "kinetic_energy_and_motion": "Se 64%, Zn 23%"}, {"frequency_cm-1": 169, "symmetry": "A2", "allowed_in": "neither Raman nor infrared", "gruneisen_parameter": 1.2, "slope_cm-1_per_GPa": 3.5, "kinetic_energy_and_motion": "Se 100%"}, {"frequency_cm-1": 173, "symmetry": "A1", "allowed_in": "Raman", "gruneisen_parameter": 1.27, "slope_cm-1_per_GPa": 3.8, "kinetic_energy_and_motion": "Se 100%"}, {"frequency_cm-1": 187, "symmetry": "A2", "allowed_in": "neither Raman nor infrared", "gruneisen_parameter": 1.28, "slope_cm-1_per_GPa": 4.1, "kinetic_energy_and_motion": "Se 100%; stretches Zn–Se"}, {"frequency_cm-1": 193, "symmetry": "E", "allowed_in": "Raman and infrared", "gruneisen_parameter": 1.45, "slope_cm-1_per_GPa": 4.8, "kinetic_energy_and_motion": "Zn 70%, Se 28%; stretches Zn–Se"}, {"frequency_cm-1": 205, "symmetry": "E", "allowed_in": "Raman and infrared", "gruneisen_parameter": 2.0, "slope_cm-1_per_GPa": 7.0, "kinetic_energy_and_motion": "Se 59%, Zn 40%; stretches Zn–Se"}, {"frequency_cm-1": 209, "symmetry": "B1", "allowed_in": "Raman", "gruneisen_parameter": 1.52, "slope_cm-1_per_GPa": 5.4, "kinetic_energy_and_motion": "Zn 56%, Se 43%; stretches Zn–Se"}, {"frequency_cm-1": 210, "symmetry": "B2", "allowed_in": "Raman and infrared", "gruneisen_parameter": 1.8, "slope_cm-1_per_GPa": 6.5, "kinetic_energy_and_motion": "Se 58%, Zn 42%; stretches Zn–Se"}, {"frequency_cm-1": 279, "symmetry": "B2", "allowed_in": "Raman and infrared", "gruneisen_parameter": 1.7, "slope_cm-1_per_GPa": 8.1, "kinetic_energy_and_motion": "Mg 73%, Se 27%; stretches Mg–Se"}, {"frequency_cm-1": 285, "symmetry": "E", "allowed_in": "Raman and infrared", "gruneisen_parameter": 1.74, "slope_cm-1_per_GPa": 8.5, "kinetic_energy_and_motion": "Mg 83%, Se 17%; stretches Mg–Se"}, {"frequency_cm-1": 288, "symmetry": "E", "allowed_in": "Raman and infrared", "gruneisen_parameter": 1.6, "slope_cm-1_per_GPa": 7.9, "kinetic_energy_and_motion": "Mg 82%, Se 18%; stretches Mg–Se"}, {"frequency_cm-1": 300, "symmetry": "B1", "allowed_in": "Raman", "gruneisen_parameter": 1.38, "slope_cm-1_per_GPa": 7.0, "kinetic_energy_and_motion": "Mg 86%; stretches Mg–Se"}], "bulk_modulus_GPa": 59, "percent_change_of_axes_for_1_percent_of_volume": {"a": 0.33, "c": 0.34}}, "structure": {"cell": {"a": 5.8, "c": 11.514}, "sites": [["Mg", "4a", 0, 0, 0], ["Zn", "4b", 0, 0, 0.5], ["Se", "8d", 0.2657, 0.25, 0.125]], "relaxed_in": "r²SCAN+rVV10", "starting_structure": "a calculated one from the Alexandria database"}, "ground_state": {"method": "r²SCAN+rVV10", "program": "dft", "energy_above_hull_meV_per_atom": 25, "magnetic_order": "none"}, "notes_on_the_results": {"notes": ["A separate calculation of its harmonic spectrum, by frozen waves, found no imaginary mode at its own wavevectors."]}, "run_times": {"this_property": ["r²SCAN+rVV10 relaxation in a fixed cell, 5 runs (8 atoms, 200 k-points): from 6 s (1 step) to 9 s (2 steps) on 16 vCPUs (AMD EPYC), summing to 36 s.", "r²SCAN+rVV10 finite-difference Γ-point phonons with their ground state, 3 runs (8 atoms, 75 k-points): 28 to 36 s each on 16 vCPUs (AMD EPYC), summing to 98 s.", "Together these used 36 vCPU-minutes."]}}